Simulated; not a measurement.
{"property": "capture of carriers at a defect's level", "host": "wurtzite AlN", "formula": "AlN", "space_group": "P6_3mc", "defect": "Cl on a site of N", "symbol": "Cl_N", "level": "(0/-1)", "series": ["Capture at the levels of Cl_N in wurtzite AlN", "Capture at the (0/-1) level of Cl_N in wurtzite AlN, alone and with a neighbouring defect", "Capture at the (0/-1) level of defects on a site of N in wurtzite AlN", "Capture at the (0/-1) level of Cl on an anion's site, in several hosts"], "method": "Every value is calculated by DFT, and not measured, in our plane-wave PAW DFT code. Each is under its method's name: the screened hybrid HSE06; DD-r²SCAN, which is r²SCAN with a share of 1/ε∞ = 0.236 of unscreened exact exchange; the middle-range hybrid HISS; or plain r²SCAN, whose gap is too narrow. The cell has 160 sites, on r²SCAN's lattice, with one mean-value k-point and smooth cutoffs centred on 480 eV (HSE06 and HISS) and 510 eV (DD-r²SCAN and r²SCAN). Each charge's start came from a search of many sites, shapes and spins in r²SCAN and HSE06. HSE06 relaxed those starts. To find two states that a downhill path joins, one charge's structure is then given the other charge and relaxed. Each method relaxed both states at those spins, and followed each along the line through the minima, with closed shells kept unpolarised. Lower electronic states were searched for at both minima's structures, and not at the other points. The points take a looser SCF tolerance than the default, which moved a test's energy by under 0.2 meV. Where the carrier leaves its orbital on the defect, the difference of the two curves is extended as a straight line. Levels have Kumagai and Oba's correction (Phys. Rev. B 89, 195205), and count from that method's own band edges. The ions beyond the cell are added, as a second vibration that a point charge displaces, to the relaxation energies, Huang–Rhys factors, light, barriers and cross-sections. Cross-sections follow Alkauskas, Yan and Van de Walle (Phys. Rev. B 90, 075202), on each method's anharmonic curves. All take HSE06's electron–phonon coupling with the bands within 26 meV of the edge, uncorrected for the cell's charge, and a point charge's Sommerfeld factor at HSE06's harmonic mean mass. That analysis is by our own code. There is no spin–orbit coupling, dispersion term, vibrational entropy or narrowing of the gap by vibrations.", "lab_check": {"result": "This kind missed most of the marks that were set before it was compared with measurements. Only its levels passed. The figures are HSE06's, mostly for Si, Ge and GaN, and no gate oxide or silicon nitride was checked.", "levels": "Passed in HSE06 and DD-r²SCAN, and missed in the other two. 55 of 57 were found, and missed by 0.13 eV on average (10% of the gap), and by up to 0.67. DD-r²SCAN's missed by 0.13, HISS's by 0.18 and r²SCAN's by 0.28. Differences within a host missed by 0.14 eV, which is 90% of their mean size, though those over 0.2 eV had the right sign in 93% of pairs. The only three in oxides (Ga₂O₃ and ZnO) were all about 0.4 eV too shallow (34 to 71% of their depth). HSE06's gaps of GaN and AlN are 8% too narrow, and the other hybrids' 5 to 16% too wide. Oxides' gaps may be further off.", "relaxation_energies": "Missed. 20 were too large by 0.17 eV on average (53% of the measured mean), as an offset and not a factor, and the other hybrids' were larger still. In GaN about 0.07 eV of that comes from how the measured ones are defined. Changes within a host were good to 28%, and those over 0.1 eV had the right sign in 96% of pairs. Ten phonon energies were 37% too low, largely as they leave out the ions beyond the cell.", "light": "Missed. All 16 energies were too low, by 0.45 eV on average (17%; DD-r²SCAN's missed by 12% and HISS's by 11%) and by up to 1.3 in ZnO, though changes over 0.2 eV within a host all had the right sign. Ten widths in GaN were within 11% on average, but their order was unreliable.", "cross_sections": "Missed badly. 30 of 44 got a value. The 16 that release under three times their relaxation energy were off by a median factor of 10, and by up to 10⁵. The other 14 were off by a median factor of about 6,000, and by up to 10¹⁰ or more, nearly all too low, as were all 7 at attractive centres.", "barriers": "Missed. The cross-sections' own had a value for only 11, which missed by 0.02 eV on average, or as much as their size. Of the 16 classical barriers on the curves, 8 were under 0.1 eV, and the rest were 0.12 to 2.3 eV. So a high barrier or a small cross-section here doesn't show that the real capture is slow."}, "known_error": "A random sample, of 69 levels of 25 defects, was repeated in HSE06 in a cell about twice as large, at one k-point. In gaps over 2 eV the levels moved by 0.3% of the gap on average, the relaxation energies by 1.5% of their mean and the barriers by 5% of theirs. In narrower gaps those were 1.3%, 7% and 27%, the last mostly in a few cases. Cross-sections typically moved under twofold, but at worst by over 10⁵ (in Ge). By the later, fuller set of those repeats, about one in nine distances between the minima, and one in seven Huang–Rhys factors, moved by 10% or more. Searching 26 crossings in all coordinates changed their barriers by about 20% of their mean, and lowered 5 by over 0.1 eV. In a small cell, VASP's HSE06 repeated 172 sums of the two relaxation energies to 0.3% of their mean in the wider gaps, and to 0.5% in the narrower. In one more it ended in another electronic state, and was 55% higher. A barrier that rests on an extended curve is rough. Searching 47 defects again, with three times the random moves, found a state that was over 0.1 eV lower at 5 of their 154 stable charges (3%), all in oxides.", "definitions": "Q is the mass-weighted distance along the straight line from the higher charge's minimum (x = 0) to the lower's (x = 1). A charge's relaxation energy is its energy at the other's structure above its own minimum. Its phonon energy is from the cell's curvature along Q about that minimum, and its Huang–Rhys factor counts the phonons in its relaxation. A barrier on the curves is the least classical energy at which the two states meet, with the carrier at its band's edge. Tunnelling or a crossing off the line can make a real activation energy far lower, and a repulsive centre's field adds to it. Marcus's is (released − λ)²/4λ, for the mean relaxation energy λ, where the two are within twofold. A capture is inverted if it releases more than the final charge's relaxation energy. Light's energies are vertical ones, between the level and that band's edge. They're given where they lie in the gap and both charges keep the carrier on the defect, and don't show that it glows. A width is at half height, for a Gaussian. It takes one vibration along the line for all those in the cell, and so is narrower than they would give wherever soft and stiff ones both take part. A cross-section is for direct capture by many phonons alone, into one final structure, and is the coefficient over √(3kT/m), with the density-of-states mass. It leaves out capture through excited or hydrogen-like states, other vibrations, Auger capture and light, so a real one can be far larger. The carrier is taken to be in its band, though many oxides trap holes by themselves. A host's atom between the sites, with an empty site beside it, has sometimes just swung aside by about 1 Å, with its bonds whole. A small v is a vacancy.", "band_gap_eV": {"HSE06": 5.59, "DD-r²SCAN": 6.65, "HISS": 6.62, "r²SCAN": 4.91}, "level_above_valence_band_eV": {"HSE06": 5.36, "DD-r²SCAN": 5.84, "HISS": 5.93, "r²SCAN": 4.7}, "distance_between_the_minima_u½Å": {"HSE06": 1.47, "DD-r²SCAN": 1.45, "HISS": 1.49, "r²SCAN": 1.43}, "longest_move_of_an_atom_Å": {"HSE06": 0.15, "DD-r²SCAN": 0.15, "HISS": 0.16, "r²SCAN": 0.14}, "part_of_each_relaxation_energy_from_ions_beyond_the_cell_eV": 0.2, "states": [{"charge": 0, "net_spin_μB": 0, "structure_in_HSE06": "One Cl lies 0.72 Å from a 4-fold site of N, with 4 Al at 2.12 to 2.36 Å and 3 N at 2.73 Å. Of the host's other atoms, these have drawn together: N–Al from 3.08 to 2.06 Å.", "relaxation_energy_eV": {"HSE06": 0.78, "DD-r²SCAN": 0.81, "HISS": 0.84, "r²SCAN": 0.76}, "phonon_energy_meV": {"HSE06": 46, "DD-r²SCAN": 48, "HISS": 48, "r²SCAN": 46}, "Huang_Rhys_factor": {"HSE06": 14.0, "DD-r²SCAN": 14.0, "HISS": 15.0, "r²SCAN": 14.0}}, {"charge": -1, "net_spin_μB": 1, "structure_in_HSE06": "One Cl lies 0.75 Å from a 4-fold site of N, with 4 Al at 2.10 to 2.35 Å. Of the host's other atoms, these have drawn together: N–Al from 3.08 to 2.07 Å.", "relaxation_energy_eV": {"HSE06": 0.71, "DD-r²SCAN": 0.74, "HISS": 0.77, "r²SCAN": 0.69}, "phonon_energy_meV": {"HSE06": 47, "DD-r²SCAN": 49, "HISS": 49, "r²SCAN": 47}, "Huang_Rhys_factor": {"HSE06": 13.0, "DD-r²SCAN": 13.0, "HISS": 13.0, "r²SCAN": 12.0}}], "electron_capture": {"reaction": "Cl_N(0) + e⁻ → Cl_N(-1)", "centre": "neutral", "energy_released_eV": {"HSE06": 0.23, "DD-r²SCAN": 0.81, "HISS": 0.69, "r²SCAN": 0.2}, "barrier_on_the_curves_eV": {"HSE06": 0.09, "DD-r²SCAN": 0.0, "HISS": 0.0, "r²SCAN": 0.09}, "Marcus's_barrier_eV": {"HSE06": 0.09, "DD-r²SCAN": 0.0, "HISS": 0.0, "r²SCAN": 0.09}, "emitted_light_eV": {"DD-r²SCAN": 0.07}, "absorbed_light_that_frees_the_carrier_eV": {"HSE06": 1.01, "DD-r²SCAN": 1.61, "HISS": 1.53, "r²SCAN": 0.96}, "direct_multiphonon_cross_section_at_300_K_cm²": {"HSE06": 1.3e-19, "DD-r²SCAN": 2.9e-18, "HISS": 2.8e-18, "r²SCAN": 1e-19}, "its_range_among_the_hybrids_in_decades": 1.3, "in_HSE06": {"coupling_eV_per_u½Å": 0.001, "coupling_taken_at": "Cl_N(-1)", "Sommerfeld_factor_at_300_K": 1.0, "coefficient_at_300_K_cm³_per_s": 2.8e-12, "cross_section_cm²": {"150 K": 1.1e-19, "450 K": 1.6e-19}, "its_activation_energy_near_300_K_eV": 0.01}}, "hole_capture": {"reaction": "Cl_N(-1) + h⁺ → Cl_N(0)", "centre": "attractive", "energy_released_eV": {"HSE06": 5.36, "DD-r²SCAN": 5.84, "HISS": 5.93, "r²SCAN": 4.7}, "barrier_on_the_curves_eV": {"HSE06": "over 2.5", "DD-r²SCAN": "over 2.5", "HISS": "over 2.5", "r²SCAN": "over 2.5"}, "Marcus's_barrier_eV": {"HSE06": "over 2.5", "DD-r²SCAN": "over 2.5", "HISS": "over 2.5", "r²SCAN": "over 2.5"}, "emitted_light_eV": {"HSE06": 4.58, "DD-r²SCAN": 5.03, "HISS": 5.09, "r²SCAN": 3.95}, "its_width_at_0_K_eV": {"HSE06": 0.53, "DD-r²SCAN": 0.55, "HISS": 0.56, "r²SCAN": 0.53}, "absorbed_light_that_frees_the_carrier_eV": {"DD-r²SCAN": 6.58}, "doubts_on_the_cross_section": "In HSE06 the capture releases over three times its relaxation energy, where one vibration gives far too little, and other routes usually take over. An attractive centre often captures much faster through its hydrogen-like states.", "direct_multiphonon_cross_section_at_300_K_cm²": {"HSE06": "under 1e-24", "DD-r²SCAN": "under 1e-24", "HISS": "under 1e-24", "r²SCAN": "under 1e-24"}, "in_HSE06": {"coupling_eV_per_u½Å": 0.0086, "coupling_taken_at": "Cl_N(0)", "Sommerfeld_factor_at_300_K": 16.0}}, "agreement_between_methods": {"the_level_lies": {"in the gap's upper half": "HSE06, DD-r²SCAN, HISS and r²SCAN"}, "the_lower_barrier_on_the_curves_is": {"the electron's": "HSE06, DD-r²SCAN, HISS and r²SCAN"}, "the_electron's_capture_is": {"not inverted": "HSE06, HISS and r²SCAN", "inverted": "DD-r²SCAN"}, "the_hole's_capture_is": {"inverted": "HSE06, DD-r²SCAN, HISS and r²SCAN"}, "range_of_λ_among_the_hybrids_as_percent_of_its_mean": 8}, "atoms_in_HSE06": {"orbital_that_takes_the_carrier": "By Löwdin's projections at x = 0.5 and one k-point, which can make like atoms differ, it has 18% on Al2 (mostly p), 18% on Al3 (mostly p) and 17% on Al4 (mostly p), and 4% on the half of the atoms that is furthest from the defect.", "bonds_and_near_distances_that_change_most_Å_from_0_to_-1": ["N4–Al4 1.907 → 1.989", "N1–Al4 1.906 → 1.984", "N2–Al3 1.912 → 1.978", "N3–Al2 1.906 → 1.970", "Al4–Cl1 2.361 → 2.311", "Al5–N5 1.902 → 1.941"], "columns": "atom | place at x = 0, in Å from the defect's middle | move to x = 1, in Å | moments at x = 0 and 1, in μB", "nearest_atoms": ["Cl1 | 0.00 0.00 0.00 | 0.02 -0.01 -0.03 | 0.00 0.09", "Al1 | 0.00 0.00 -2.12 | 0.00 0.00 0.00 | 0.00 0.01", "Al2 | 1.57 0.90 1.50 | -0.09 0.07 0.03 | 0.00 0.11", "Al3 | -0.01 -1.81 1.51 | -0.11 0.04 0.02 | 0.00 0.11", "Al4 | -1.57 0.90 1.51 | 0.13 -0.08 0.04 | 0.00 0.19", "N1 | -1.55 2.64 0.73 | -0.01 -0.01 -0.01 | 0.00 0.03", "N2 | 1.51 -2.67 0.72 | -0.04 0.02 0.02 | 0.00 0.00", "N3 | 3.06 0.01 0.72 | -0.04 0.02 0.02 | 0.00 0.00", "N4 | -3.07 0.01 0.72 | 0.00 0.02 -0.01 | 0.00 0.03", "Al5 | -3.08 -1.78 1.31 | 0.04 0.03 0.01 | 0.00 0.05", "N5 | -4.65 -2.68 0.73 | 0.01 0.01 0.01 | 0.00 0.00"]}, "curves_in_HSE06": {"columns": "x | Q in u½Å | the cell's energy in eV above its own minimum, of Cl_N(0) | of Cl_N(-1). Brackets mark a point that the curve leaves out, as one charge's electrons are changing their state there or before it, and a dash one that wasn't obtained.", "points": ["-2.38 | -3.50 | 2.591 | –", "-1.70 | -2.51 | 1.383 | –", "-1.08 | -1.59 | 0.583 | –", "-0.50 | -0.74 | 0.132 | (0.837)", "0.00 | 0.00 | 0.000 | 0.513", "0.25 | 0.37 | 0.035 | 0.298", "0.50 | 0.74 | 0.140 | 0.137", "0.75 | 1.11 | 0.320 | 0.035", "1.00 | 1.47 | 0.578 | 0.000", "1.50 | 2.21 | 1.339 | 0.153", "1.99 | 2.93 | 2.396 | 0.614", "2.47 | 3.64 | 3.777 | 1.412", "2.96 | 4.37 | 5.547 | 2.611"]}, "host_crystal": {"primitive_cell_Å": ["3.1071 0.0000 0.0000", "-1.5536 2.6908 0.0000", "0.0000 0.0000 4.9789"], "supercell_matrix": [[-4, 0, 0], [1, -2, 2], [2, 5, 0]], "nearest_image_Å": 12.4, "means_over_directions_in_r²SCAN": {"optical_permittivity": 4.24, "static_permittivity": 8.23, "mean_longitudinal_optical_phonon_meV": 113}, "masses_of_one_band_and_valley_in_HSE06": {"electron": {"density_of_states": 0.3, "harmonic_mean": 0.3}, "hole": {"density_of_states": 1.6, "harmonic_mean": 0.64}}}, "run_times": ["HSE06 relaxation and search for lower electronic states in our DFT code, 3 runs (160 atoms): 16 to 20 s each on one H100.", "HSE06 in our DFT code: both charges' relaxations, the points of both curves, and the searches for lower electronic states (160 atoms): 126 s on one H100.", "HSE06 relaxation of the perfect supercell, and band edges in the primitive cell, in our DFT code (160 atoms): 16 s on one H200.", "HSE06 electron–phonon couplings with the band edges in our DFT code (160 atoms): 78 s on one H100.", "DD-r²SCAN in our DFT code: both charges' relaxations, the points of both curves, and the searches for lower electronic states (160 atoms): 171 s on one H100.", "DD-r²SCAN relaxation of the perfect supercell, and band edges in the primitive cell, in our DFT code (160 atoms): 17 s on one H200.", "HISS in our DFT code: both charges' relaxations, the points of both curves, and the searches for lower electronic states (160 atoms): 155 s on one H100.", "HISS relaxation of the perfect supercell, and band edges in the primitive cell, in our DFT code (160 atoms): 34 s on one H200.", "r²SCAN in our DFT code: both charges' relaxations, the points of both curves, and the searches for lower electronic states (160 atoms): 617 s on 32 vCPUs (AMD EPYC 9755).", "r²SCAN relaxation of the perfect supercell, and band edges in the primitive cell, in our DFT code (160 atoms): 12 s on one H200."]}